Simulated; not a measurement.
{"fragment": "Ni(CH2CHCH2)", "formula": "NiC3H5", "face": "NiSi(010)", "about": "Part of a network of reactions for the thermal atomic layer deposition of NiSi on itself. The slab was cut from the crystal at rev-vdW-DF2's lattice (a = 5.156, b = 3.364, c = 5.600 Å), and is 6.7 Å thick, with its lowest 40% of atoms held and Ni and Si outermost. In rev-vdW-DF2 its surface energy is 16% above that of the lowest face that was tried, (111), at chemical potentials midway between those of the film's equilibria with its two neighbouring solids. In rev-vdW-DF2's tests of this slab with Cl, CO and an adatom, a finer k-mesh than the energies' moved an energy of adsorption by up to 0.01 eV (0.9%), a wider cell (where the site was the same) by 0.05 eV (3.9%), and more held layers by 0.03 eV (2.3%), where the percentages are of those energies' mean size. Large adsorbates in the wide cell also shift the top atoms sideways, by up to 0.5 Å, which those tests don't cover. ", "method": "Plane-wave PAW DFT. rev-vdW-DF2 made the structures and vibrations, from starts that learned potentials proposed, and r²SCAN+rVV10, optB88-vdW and RPBE are single points on those structures. optB88-vdW is close kin to rev-vdW-DF2, so their agreement shows little, and RPBE has no dispersion, so it binds large fragments too weakly. A star marks what is adsorbed. Each fragment is alone in its cell on a clean face, where a film that grows is crowded and rough. Energies are electronic, with no zero-point energy unless they say so. The slab is Ni40Si40, with its lowest 32 atoms held, in a cell of 1.16 nm² by 22.5 Å, with a dipole correction. Its k-mesh is 2×2 shifted for structures and 3×3 shifted for energies, which are extrapolated from a Gaussian smearing of 0.2 eV. Each energy had a search for lower electronic states. rev-vdW-DF2's also tested for a magnet, and the other methods have spin only where it found one. Free molecules and solids were relaxed in rev-vdW-DF2 too, in cells and meshes of their own, and each method has one cutoff for them and the slab. Atoms count as bonded within 1.22 times the sum of their covalent radii plus 0.1 Å, and hollows of different stacking aren't told apart. Wavenumbers are with the slab held still, so by the reduced mass the stretch of a bond to one of its atoms is too low, by up to about half where that atom is much the lighter.", "search": "The learned potential PET-MAD relaxed 112 starts, which were made by docking it at random sites. It then tried 64 changes to the lowest. Another learned potential relaxed 144 more starts. DFT relaxed 5 of the proposed structures.", "known_errors": ["Against 9 binding energies of H, O and small molecules on Ru, Rh and Ir, derived from measurements, the mean absolute error was 0.33 eV (29% of the mean size) in rev-vdW-DF2, 0.49 (43%) in r²SCAN+rVV10, 0.33 (29%) in optB88-vdW and 0.29 (25%) in RPBE. In rev-vdW-DF2, all of them were too strong. RPBE's error is mostly that of NH₃ and two alkanes, which it binds too weakly or not at all. In rev-vdW-DF2, 7 differences between them of over 0.2 eV (0.61 on average) were 25% off, and 100% had the right sign. So rev-vdW-DF2 missed our pass mark (0.2 eV and 25%, with differences under 50% off and 85% right in sign). Trends between faces are barely tested. No measured case had a halogen, a precursor or a large ligand, or was on Mo or a compound.", "In all 26 whole reactions that were checked against tabulated enthalpies (of metal halides, carbonyls and RuO₄), all four methods put the way from the gaseous precursor to the film too far uphill, by a mean 1.6 to 1.9 eV a molecule (47% to 57% of the mean size). Their spread doesn't show this error, and how it's shared among the steps is unknown.", "A random 75 early fragments were searched again, about three times as hard and from another seed. In rev-vdW-DF2 that found a state over 0.1 eV lower (3% of a mean formation energy) in 6 of them, by at most 0.8 eV. The larger ones among them had had about 50 to 65 starts on PET-MAD, where later ones have 112."], "formation_energy_eV": {"reaction": "Ni(solid) + 3 CH4(g) → Ni(CH2CHCH2)* + 3.5 H2(g)", "rev-vdW-DF2": 1.19, "r²SCAN+rVV10": 1.24, "optB88-vdW": 1.24, "RPBE": 2.19, "range": "1.00 eV, 68% of their mean size (0.05 eV without RPBE)", "signs": "agree"}, "in_rev-vdW-DF2": {"bonded": "Ni to 3 Ni and 3 Si; C to 1 Si", "bonds_to_the_slab_Å": {"Ni1–Si(s)": [2.19, 2.24, 2.49], "Ni1–Ni(s)": [2.44, 2.65, 2.66], "C7–Si(s)": [1.93]}, "own_bonds_Å": {"Ni1–C2": 2.06, "C2–H3": 1.09, "C2–H4": 1.09, "Ni1–C5": 2.16, "C2–C5": 1.4, "C5–H6": 1.1, "C5–C7": 1.5, "C7–H8": 1.1, "C7–H9": 1.1}, "bader_charge_e": -0.78, "bader_charges_e": {"Ni1": -0.13, "C2": -0.12, "H3": 0.05, "H4": 0.04, "C5": -0.11, "H6": 0.04, "C7": -0.6, "H8": 0.03, "H9": 0.02}, "work_function_eV": {"clean": 5.01, "with_it": 4.52}, "d_band_centre_of_the_bonded_atoms_when_clean_eV": -2.11, "largest_move_of_a_slab_atom_Å": 0.27, "poses_and_their_eV_above_it_on_the_structures_mesh": [["Ni to 3 Ni and 3 Si; C to 1 Si", 0.0], ["Ni to 4 Ni and 3 Si; C to 1 Si", 0.03], ["Ni to 3 Ni and 3 Si; C to 1 Si; C to 1 Ni (×2)", 0.36], ["Ni to 3 Ni and 4 Si; C to 1 Si", 0.37], ["Ni to 4 Ni and 3 Si; C to 1 Ni; C to 1 Si (×2)", 0.47]], "structure_Å": "Ni1 0.00 0.00 0.60; C2 -0.32 -0.23 2.62; H3 0.22 0.60 3.08; H4 -1.39 -0.29 2.85; C5 0.38 -1.37 2.23; H6 1.47 -1.39 2.38; C7 -0.25 -2.71 1.92; H8 0.14 -3.50 2.59; H9 -1.35 -2.68 2.00; Si(s) 1.11 0.16 -1.62; Ni(s) -0.46 -1.50 -1.55; Ni(s) -1.09 1.10 -1.55; Si(s) 0.28 2.16 0.07; Si(s) -2.03 -0.50 -0.06; Ni(s) 1.91 -1.36 -0.09; Si(s) 0.32 -3.03 0.10"}, "run_times": ["a search for a fragment's poses with the learned potential PET-MAD (89 atoms): 972 s on 16 vCPUs (Intel Xeon).", "relaxations with a learned potential, and not DFT (89 atoms): 36 s on one shared H100.", "rev-vdW-DF2 relaxation of a slab, 6 runs (80 to 89 atoms): 40 to 402 s each on 16 vCPUs (AMD EPYC, Intel Xeon).", "rev-vdW-DF2 single point on a slab, with a search for lower electronic states, 4 runs (80 to 89 atoms): 25 to 605 s each on 16 vCPUs (AMD EPYC, Intel Xeon).", "r²SCAN+rVV10 single point on a slab, with a search for lower electronic states, 2 runs (80 to 89 atoms): 197 to 243 s each on 16 vCPUs (AMD EPYC, Intel Xeon).", "optB88-vdW single point on a slab, with a search for lower electronic states, 2 runs (80 to 89 atoms): 39 to 48 s each on 16 vCPUs (AMD EPYC, Intel Xeon).", "RPBE single point on a slab, with a search for lower electronic states, 2 runs (80 to 89 atoms): 28 to 89 s each on 16 vCPUs (AMD EPYC, Intel Xeon).", "rev-vdW-DF2 force constants of an adsorbate by finite differences in the DFT code, 2 runs (89 atoms): 437 to 589 s each on 16 vCPUs (AMD EPYC, Intel Xeon)."]}